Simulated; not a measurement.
{"formula": "CeOs4P12", "space_group": "Im-3", "property": "the elastic constants, and the bulk, shear and Young's moduli, in a hybrid", "method": {"name": "small strains in a hybrid, starting from the crystal as relaxed in B3LYP", "program": "dft", "run_in": "B3LYP", "as_run": ["The DFT code strained the relaxed crystal in B3LYP. Its stresses aren't corrected for its coarse k-mesh, since r²SCAN may not hold this insulator's state."], "in_general": "The crystal is strained slightly along each independent direction, in the hybrid that relaxed it and its own magnetic order. Each cell's atoms are relaxed on a coarse k-mesh, and r²SCAN's change of stress on a fine one corrects for that, except in a magnetic or correlated insulator, or where a strain nearly closes r²SCAN's gap. The moduli are Hill's means at 0 K. The DFT code relaxes the crystal and each strained cell's atoms, and gives the stresses. Our own scripts combine them and fit the constants."}, "caution": "Some of these results are doubtful; see the notes after them.", "structure": {"cell": {"a": 8.175}, "sites": [["Ce", "2a", 0, 0, 0], ["Os", "8c", 0.25, 0.25, 0.25], ["P", "24g", 0, 0.1423, 0.3574]], "relaxed_in": "B3LYP", "starting_structure": "a calculated one from the Materials Project"}, "values": {"bulk_modulus_in_GPa": 171, "shear_modulus_in_GPa": 123, "Young's_modulus_in_GPa": 298}, "notes_on_the_results": {"notes": ["The DFT code strained the relaxed crystal in B3LYP. Its stresses aren't corrected for its coarse k-mesh, since r²SCAN may not hold this insulator's state.", "Elastic constants in GPa (atoms relaxed under strains of about 1%): C₁₁ = 336, C₁₂ = 88.1, C₄₄ = 123.", "A polycrystal, by Hill's mean: bulk modulus 171 GPa, shear modulus 123 GPa, Young's modulus 298 GPa, Poisson's ratio 0.21."]}, "run_times": {"this_calculation": ["B3LYP relaxation in a fixed cell for the elastic constants, 3 runs (34 atoms, 2×2×2 k-mesh, spin-polarised): from 12 min (4 steps) to 85 min (5 steps) on 16 vCPUs, summing to 2.6 h."]}}